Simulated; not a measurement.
{"title": "HBr splitting its H–Br bond, from starts over Ga and O, on hydroxylated β-Ga₂O₃(010), with 5.8 terminal OH and 5.8 bridging OH per nm²", "sort": "an etchant's dissociation", "process": "chemical etching, by neutral molecules or atoms in a vacuum, with no ions, light or solvent", "equation": "the surface + HBr(g) → Br (on 1 Ga) + H (on 1 OH)", "notation": "A star marks an atom that is bound to the rest of the solid, a dot a dangling bond, and (g) one molecule or atom in the gas.", "surface": "hydroxylated β-Ga₂O₃(010), with 5.8 terminal OH and 5.8 bridging OH per nm².", "molecules": ["HBr, hydrogen bromide"], "series": [{"series": "A molecule parts over two of the surface's atoms (the proton's relay: none; the surface: hydroxylated β-Ga₂O₃(010), with 5.8 terminal OH and 5.8 bridging OH per nm²; the atoms to which its halves are drawn: Ga and O)", "what_changes": "the etchant", "here": "HBr"}, {"series": "A molecule parts over two of the surface's atoms (the etchant: HBr; the proton's relay: none; the atoms to which its halves are drawn: a cation and O)", "what_changes": "the surface and its site", "here": "hydroxylated β-Ga₂O₃(010), with 5.8 terminal OH and 5.8 bridging OH per nm²; Ga and O"}], "method": {"slab": "The slab was cut from the bulk crystal, with 6 planes, of which the lowest 2 are held. Water was split on it, at places that were sought with the learned potential PET-MAD and ranked in r²SCAN+rVV10. Its back has the same ending, which is held too. For this record DFT relaxed all but the 64 held atoms of the slab's 168 (Ga₄₈H₃₂O₈₈), in a periodic cell of 11.59 by 12.21 Å at 104° (1.37 nm²) that is 27.5 Å high. The cell's sides and the held atoms' places were set beforehand, with our DFT code, another plane-wave PAW code.", "dft": "Plane-wave PAW DFT in VASP 6.6.1, with a cutoff of 500 eV, the Γ point alone, Gaussian smearing of 0.01 eV and a dipole correction. Each gas is one molecule in a box, at the same cutoff. The PAW datasets are VASP's Br_GW, Ga_d, H_GW and O_GW_new, whose projectors are applied in real space on slabs. Structures were converged on r²SCAN+rVV10's own forces, to 0.03 eV/Å unless a doubt says otherwise, by our optimiser, in which a learned potential only chooses the next point. Each energy is then a single point from a fresh start, with its total moment held at a whole number. Where a closed shell on a slab had orbitals that polarise easily, or a narrow gap, a start with opposed moments was tried too, and a triplet if that won, if the gap was narrow or, in r²SCAN+rVV10, if one atom had filled and empty levels close together. A molecule with a small gap was tried at other total moments. Other methods began from r²SCAN+rVV10's moments, and on a slab kept an open shell's total. The lowest state is given, and that search can miss a lower one. The values in HSE06-D3(BJ), rev-vdW-DF2 and RPBE are such single points on r²SCAN+rVV10's structures, and not those methods' own minima or saddles. RPBE has no dispersion term, so can put a state that dispersion binds, as it does a large adsorbed molecule, far too high. Short launches in RPBE start each run, seed its spins, and print the charges of r²SCAN+rVV10's orbitals, which they then hold still. Their energies and forces, of which VASP can warn, aren't used. HSE06's exact exchange is on VASP's coarser grid (PRECFOCK = Fast), which by an estimate puts about 1% of such cases off by 0.02 to 0.05 eV, or over 10% of a small value.", "search": "Paths were searched with the potential PET-MAD (PET-MAD-S 1.6, learned from r²SCAN without spin), with D3(BJ) added. From 5 choices of reacting atoms it relaxed 128 poses with the bonds half made, tried to climb from 7 of them to saddles, and drove the bonds from 16 other starts, and found 16 paths, repeats included. The choices were of these sorts: over two bonded atoms; over two atoms that aren't bonded. One of the lowest paths was then tried in DFT. A lower path, or another reaction altogether, may exist. Any barrier between the gas and the path's start wasn't searched for in DFT. Beside those counts, a second search from 26 new starts, with another learned potential, offered DFT two further paths. DFT also relaxed an adsorbed form that an earlier search had met on this surface, for this step or another. That gave the adsorbed complex.", "zero_point_terms": "They are harmonic, from the vibrations of 12 atoms at and around the reacting bonds, with all the others held. DFT's are from central differences of 0.03 Å, which soften the turning of an X–H, so that a free H₂'s or HF's reads up to about 200i cm⁻¹. "}, "known_errors": ["This sort of step hasn't been checked against measurements. Where 17 saddles from the same search were set against experiments, mostly for small molecules on silicon and metals, r²SCAN+rVV10's energy from the gas was off by 0.38 eV on average (70% of their mean size), and too low in 16. These checks, and any counts of repeated searches, are from calculations in our DFT code, another code. The quickest 26 of 28 steps that were searched afresh in both codes had the same sort of outcome, though in one a search found only a part of the path. Their r²SCAN+rVV10 barriers and other energies differed by a mean 0.018 eV (under 2%), and by at most 0.05 eV but for two reaction energies (0.13 and 0.28 eV), whose searches probably found different products. The other 2 weren't compared.", "In a random 44 steps with a whole barrier, a harder search from another seed moved that by a mean 0.04 eV (3%), and lowered no highest saddle by over 0.05 eV, but in two it found only a barrier 0.3 or 0.5 eV (5 or 48%) higher. Of eight with a partial or stray path, it lowered one by 1.05 eV (75% of those barriers' mean). Of 11 with no barrier, it gave a saddle in one. ", "Energies are electronic ones, extrapolated to no smearing, with no zero-point, thermal or entropy terms and no spin–orbit coupling. They hold for this slab and coverage, and the slab's size wasn't varied for this case."], "reacting_bonds": {"mechanism_searched": "The molecule's Br is drawn towards Ga, but may end elsewhere. Its H is drawn towards O, but may end elsewhere.", "site_and_mechanism": "over two bonded atoms", "bonds_to_break": ["Br169–H170"], "pairs_that_the_search_drew_together": ["Ga125–Br169", "O132–H170"]}, "outcome": "No barrier was found along this path. DFT followed it downhill to the reacted state. It starts 0.30 eV below the reactants apart, with the gas's nearest atom 2.8 Å from one of the surface's. The gas can also stay whole, as the adsorbed complex, and the barrier from that is unknown.", "values": [{"quantity": "barrier from the path's start to its end", "definition": "No saddle was found, in r²SCAN+rVV10. The other methods didn't test that.", "eV": {"r²SCAN+rVV10": 0.0}}, {"quantity": "adsorption energy", "definition": "The energy of the adsorbed complex less that of the reactants apart. It's negative where the gas binds, before it reacts. Only places near the reacting sites were searched.", "eV": {"r²SCAN+rVV10": -0.44, "HSE06-D3(BJ)": -0.4, "rev-vdW-DF2": -0.36, "RPBE": 0.23}, "agreement": "The slab's 3 methods with dispersion agree on the sign, and span 0.08 eV, or 18% of r²SCAN+rVV10's value. RPBE, without dispersion, has the opposite sign to r²SCAN+rVV10.", "zero_point_term_to_add_eV": {"r²SCAN+rVV10": 0.05}}, {"quantity": "reaction energy", "definition": "The energy of the path's end less that of the reactants apart. It's negative where the step releases energy. The product is the minimum in which this path ends, and may not be the lowest.", "eV": {"r²SCAN+rVV10": -1.29, "HSE06-D3(BJ)": -1.24, "rev-vdW-DF2": -1.11, "RPBE": -0.32}, "agreement": "The slab's 3 methods with dispersion agree on the sign, and span 0.18 eV, or 14% of r²SCAN+rVV10's value. RPBE, without dispersion, has the same sign as r²SCAN+rVV10.", "zero_point_term_to_add_eV": {"r²SCAN+rVV10": 0.18}}, {"quantity": "reaction energy to the lowest product found", "definition": "The energy of the same bond's splitting, to the lowest product of a separate search over sites and conformers, which a learned potential proposed and DFT relaxed. No path to that product was calculated. This case's series take this value. Its route or site: over two bonded atoms. In it Ga125 is bonded to O137, O153, O105, O132, O113 and Br169; O132 is bonded to H170, Ga141, Ga123 and Ga125; Br169 is bonded to Ga125; H170 is bonded to O132.", "eV": {"r²SCAN+rVV10": -1.45, "HSE06-D3(BJ)": -1.43, "rev-vdW-DF2": -1.25, "RPBE": -0.5}, "agreement": "The slab's 3 methods with dispersion agree on the sign, and span 0.20 eV, or 14% of r²SCAN+rVV10's value. RPBE, without dispersion, has the same sign as r²SCAN+rVV10."}], "states": {"about": "All of these are r²SCAN+rVV10's, unless a key names another method. An atom's number is its place in the cell, and a bonded neighbour is any atom within about 1.3 times the sum of the covalent radii, which at a saddle can be a mere contact. Energies count from the surface before the step, with any arriving gas far away. Stiff vibrations are the harmonic ones above 1300 cm⁻¹, of the atoms around the reacting bonds alone. A slab's gap and edges are those of the whole thin slab at its k-points, surface states and underside included, so they aren't the material's own. Where a molecule has no bound empty level, its LUMO is a state of its box. The dipole is the whole cell's, and is positive where its positive end is on top. Bader's charges are from VASP's smooth valence density, in basins that critic2 found, and in tests lay up to 0.23 e from those of our DFT code (about 6% of Si's, and 10% of H's). ", "in_order": [{"state": "the surface before the step", "is": "a minimum", "stiff_vibrations_per_cm": [2921, 3826], "bonded_neighbours_Å": {"Ga125": "O105 1.87, O132 1.89, O153 1.90, O137 1.93, O113 2.07", "O132": "Ga141 1.84, Ga125 1.89, Ga123 1.97"}, "bader_charges_e": {"Ga125": 1.95, "O132": -1.28}, "gap_eV": {"r²SCAN+rVV10": 3.4, "HSE06-D3(BJ)": 4.62}, "band_edges_from_the_vacuum_eV": {"r²SCAN+rVV10": {"highest_filled": -6.92, "lowest_empty": -3.52}, "HSE06-D3(BJ)": {"highest_filled": -7.8, "lowest_empty": -3.18}}, "dipole_e_Å": -0.06}, {"state": "the arriving gas", "is": "a molecule of HBr", "lengths_Å": {"Br169–H170": 1.42}, "stiff_vibrations_per_cm": [2650], "bonded_neighbours_Å": {"Br169": "H170 1.42", "H170": "Br169 1.42"}, "bader_charges_e": {"Br169": -0.13, "H170": 0.13}, "homo_lumo_gap_eV": {"r²SCAN+rVV10": 6.77, "HSE06-D3(BJ)": 7.31}}, {"state": "the adsorbed complex", "is": "a minimum off the path, the lowest that was found with the gas whole, which may lie at another site", "energy_eV": -0.44, "lengths_Å": {"Br169–H170": 1.45, "Br169–Ga125": 3.19, "H170–O136": 1.93}, "stiff_vibrations_per_cm": [2277, 2827, 3804], "bonded_neighbours_Å": {"Ga125": "O105 1.88, O132 1.89, O153 1.91, O137 1.94, O113 2.09", "O136": "H148 1.02, Ga110 1.88, Ga128 1.98", "Br169": "H170 1.45", "H170": "Br169 1.45"}, "bader_charges_e": {"Ga125": 1.95, "O136": -1.31, "Br169": -0.22, "H170": 0.23, "sum over the atoms from the gas": 0.01}, "gap_eV": {"r²SCAN+rVV10": 3.43, "HSE06-D3(BJ)": 4.65}, "dipole_e_Å": -0.26}, {"state": "the path's start", "is": "no minimum, but the point from which DFT's free relaxation began, as the potential's search placed it", "energy_eV": -0.3, "lengths_Å": {"Br169–H170": 1.43, "Ga125–Br169": 4.16, "O132–H170": 3.53}}, {"state": "the path's end", "is": "a minimum", "energy_eV": -1.29, "lengths_Å": {"Br169–H170": 3.02, "Ga125–Br169": 2.49, "O132–H170": 1.91}, "stiff_vibrations_per_cm": [3105, 3131, 3773], "bonded_neighbours_Å": {"Ga125": "O153 1.94, O137 1.98, O105 1.99, O132 1.99, O113 2.16, Br169 2.49", "O132": "Ga141 1.83, Ga123 1.97, Ga125 1.99", "Br169": "Ga125 2.49", "H170": "O159 1.00"}, "bader_charges_e": {"Ga125": 1.91, "O132": -1.3, "Br169": -0.64, "H170": 0.71, "sum over the atoms from the gas": 0.07}, "gap_eV": {"r²SCAN+rVV10": 2.81, "HSE06-D3(BJ)": 3.7}, "dipole_e_Å": -0.19, "other_bonds_since_the_reactants": "O159–H170 formed"}]}, "structures": {"about": "Positions in Å of the reacting groups and the atoms that hold them, with the vacuum along +z. The minima and saddles are r²SCAN+rVV10's. The slab is periodic in its plane, so two bonded atoms may be printed a cell apart.", "the path's start": "O105 4.29 4.00 14.02; O113 1.65 3.92 14.19; Ga123 1.41 1.90 14.28; Ga125 3.21 4.00 15.55; O132 2.78 2.17 15.68; O137 2.86 5.90 15.71; Ga141 4.21 1.03 15.85; O153 4.55 4.05 16.90; O159 1.62 -0.27 17.48; Br169 1.96 3.75 19.51; H170 1.98 2.38 19.11", "the path's end": "O105 4.22 3.98 14.15; O113 1.64 3.89 14.21; Ga123 1.45 1.91 14.22; Ga125 3.10 3.98 15.80; O132 2.79 2.01 15.66; O137 2.94 5.95 15.72; Ga141 4.30 0.99 15.79; O153 4.75 3.98 16.82; O159 1.44 0.12 17.22; Br169 1.72 3.88 17.87; H170 1.75 1.02 16.92"}, "run_times": ["search for the step's paths with the learned potential PET-MAD and D3(BJ) (170 atoms): 1,784 s on 16 vCPUs (AMD EPYC).", "starts for a second search with the learned potential PET-MAD and D3(BJ) (170 atoms): 515 s on 8 vCPUs (AMD EPYC).", "searches for saddles and their ends with a learned potential, and not DFT (170 atoms): 43 s on one shared H100.", "single points on a second search's paths with the learned potential PET-MAD and D3(BJ) (170 atoms): 123 s on 4 vCPUs (AMD EPYC).", "r²SCAN+rVV10 relaxation in VASP, with the learned potential PET-MAD choosing the steps, 6 runs (168 to 170 atoms): 953 to 7,168 s each on 32 vCPUs (AMD EPYC).", "r²SCAN+rVV10 single point in VASP, after a rough start in RPBE, 8 runs (168 to 170 atoms): 670 to 1,386 s each on 32 vCPUs (AMD EPYC, Intel Xeon).", "r²SCAN+rVV10 relaxation of a molecule in VASP, with the learned potential PET-MAD choosing the steps (2 atoms): 61 s on 8 vCPUs (AMD EPYC).", "r²SCAN+rVV10 single point of a molecule in VASP, after a rough start in RPBE (2 atoms): 95 s on 8 vCPUs (AMD EPYC).", "r²SCAN+rVV10 search for saddles and their ends in VASP, with the learned potential PET-MAD choosing the steps (170 atoms): 6,363 s on 32 vCPUs (AMD EPYC).", "search for the lowest product with the learned potential PET-MAD and D3(BJ) (170 atoms): 875 s on 16 vCPUs (Intel Xeon).", "rev-vdW-DF2 single point in VASP, after a rough start in RPBE, 4 runs (168 to 170 atoms): 511 to 677 s each on 16 vCPUs (AMD EPYC, Intel Xeon).", "RPBE single point in VASP, after a rough start in RPBE, 4 runs (168 to 170 atoms): 434 to 694 s each on 16 vCPUs (AMD EPYC).", "HSE06-D3(BJ) single point in VASP, after a rough start in RPBE, 4 runs (168 to 170 atoms): 1,472 to 2,711 s each on 32 vCPUs (AMD EPYC, Intel Xeon).", "rev-vdW-DF2 single point of a molecule in VASP, after a rough start in RPBE (2 atoms): 32 s on 8 vCPUs (AMD EPYC).", "RPBE single point of a molecule in VASP, after a rough start in RPBE (2 atoms): 15 s on 8 vCPUs (AMD EPYC).", "HSE06-D3(BJ) single point of a molecule in VASP, after a rough start in RPBE (2 atoms): 23 s on 8 vCPUs (AMD EPYC).", "r²SCAN+rVV10 force constants by finite differences in VASP, 3 runs (168 to 170 atoms): 11,949 to 15,303 s each on 32 vCPUs (AMD EPYC).", "r²SCAN+rVV10 force constants by finite differences in VASP (2 atoms): 238 s on 8 vCPUs (AMD EPYC)."]}